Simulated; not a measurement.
{"formula": "SrLa2Rh", "space_group": "P6_3/mmc", "property": "relaxed structure and formation energy", "method": {"name": "r²SCAN", "program": "dft", "known_error": "On alloys and other crystals with few anions or none in our tests, it missed measured formation enthalpies by 0.05 eV per atom and volumes by 1.5% on average. Its competing phases and elements may have used any of our builds. Put on one zero, their energies agreed within 0.13 meV per atom in nine of ten, but about one magnetic run in fifty ended in another state."}, "notes": ["A learned potential took the relaxation's first steps, and DFT finished it. No distortion of lower symmetry was looked for, except any that an order of spins or orbitals brings, so the crystal may be unstable against one.", "The hull is built from a list of measured and predicted phases of these elements, in the same method. Most of those were relaxed by a learned potential and then loosely by DFT, which in a few left the potential's cell as it was.", "In our tests the cohesive energies of 22 transition metals missed by 0.4 eV per atom on average, and a compound carries its elements' errors in proportion.", "The states at the Fermi level are averaged over about 0.1 eV.", "The formation energy is relative to fcc Sr (ferromagnetic in r²SCAN, unlike the real metal; the moments lower that metal by about 8 meV per Sr atom), double hcp La and fcc Rh.", "r²SCAN can give a metal moments that are too large, or that the real one lacks, and can choose the wrong order."], "caution": "Some of these results are doubtful; see the notes after them.", "structure": {"cell": {"a": 4.201, "c": 20.623}, "sites": [["Sr", "2c", "1/3", "2/3", 0.25], ["La", "4f", "1/3", "2/3", 0.5742], ["Rh", "2a", 0, 0, 0]], "relaxed_in": "r²SCAN", "before_relaxation": {"source": "a calculated one from the Alexandria database", "space_group": "P6_3/mmc", "cell": {"a": 4.213, "c": 20.291}, "sites": [["Sr", "2c", "1/3", "2/3", 0.25], ["La", "4f", "1/3", "2/3", 0.5755], ["Rh", "2a", 0, 0, 0]]}}, "values": {"formation_energy_eV_per_atom": -0.437, "energy_above_hull_meV_per_atom": 24, "cohesive_energy_eV_per_atom": 4.21, "band_gap_eV": 0.0, "states_at_fermi_level_per_eV_per_atom": 0.76, "unenhanced_sommerfeld_coefficient_mJ_per_K2_per_mol_of_atoms": 1.8, "density_g_per_cm3": 4.93, "volume_Å3_per_atom": 39.41, "magnetic_order": "ferromagnetic", "kind_of_order_is_decided_in_this_method": false, "net_moment_μB_per_formula_unit": 0.54, "dimensions_of_bonding": 3, "is_polar": false, "nearest_neighbours_Å": {"La–Rh": 2.87, "Sr–Sr": 4.2}, "neighbours": {"Sr": "6 Sr at 4.20 Å and 6 La at 4.36 Å [anticuboctahedron]", "La": "3 Rh at 2.87 Å, 9 La (3 at 3.91 and 6 at 4.20 Å) and 3 Sr at 4.36 Å", "Rh": "6 La at 2.87 Å [octahedron, angles 86 to 94°]"}, "lowest_mixture_of_other_formulas": [{"formula": "La7Rh3", "space_group": "P6_3mc", "share_of_atoms": 0.417, "formation_energy_eV_per_atom": -0.572, "structure_is_from": "the Materials Project"}, {"formula": "La5Rh3", "space_group": "P-1", "share_of_atoms": 0.333, "formation_energy_eV_per_atom": -0.67, "structure_is_from": "Alexandria"}, {"formula": "Sr", "share_of_atoms": 0.25}], "energy_above_that_mixture_meV_per_atom": 24}, "notes_on_the_results": {"notes": ["A rougher run with slight opposed spins ended close enough in energy to parallel spins that those may not be the lowest, so the kind of order isn't decided.", "Another structure of this formula, one from Alexandria in space group R3m, lies 1 meV per atom above the crystal, which counts as a tie, and has nearly the same volume."]}, "run_times": {"relaxation_and_ground_state": ["The learned potential PET-MAD, first guess at the structure, which DFT may not use (8 atoms): 10 s on 4 vCPUs (AMD EPYC).", "r²SCAN single point, 8 runs (8 atoms): from 15 s (162 k-points, light settings) to 2.4 min (200 k-points, spin-polarised, light settings) on 4 vCPUs (Intel Xeon), summing to 12 min.", "r²SCAN single point, 2 runs (16 atoms, 100 k-points, spin-polarised, light settings): 82 to 86 s each on 16 vCPUs (Intel Xeon).", "r²SCAN relaxation, 3 runs (8 atoms): from 14 s (432 k-points, 4 steps) to 74 s (432 k-points, spin-polarised, 4 steps) on 16 vCPUs (Intel Xeon), summing to 2.1 min.", "r²SCAN relaxation (8 atoms, 162 k-points, 5 steps): 51 s on 4 vCPUs (Intel Xeon).", "r²SCAN single point with band energies (8 atoms, 432 k-points, bands at 96 k-points, spin-polarised): 75 s on 16 vCPUs (Intel Xeon).", "Together these used 2.5 vCPU-hours."]}}